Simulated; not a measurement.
{"formula": "ZrSnS3", "space_group": "Pnma", "property": "dielectric response", "method": {"name": "r²SCAN perturbation theory for the field, and r²SCAN+rVV10 finite displacements for the vibrations, at 0 K", "program": "dft", "known_error": "In our tests against measurements, in r²SCAN, electronic permittivities over 5, in transition metals' compounds, were typically 16% too high (12 crystals), and static ones from 20 to 40 were 16% off (20, mostly measured at room temperature)."}, "notes": ["In our tests on crystals that have gaps under 1.5 eV and no Pb or Bi, the electronic permittivity was up to 40% off.", "The indices and the reflectance, at normal incidence, hold well below the gap and above the vibrations, and the polarisability is by Clausius and Mossotti's relation. A single permittivity is a mean over directions, and the single index and the reflectance follow from the mean electronic permittivity. The principal indices are listed lowest first, and the birefringence is their spread.", "Tensors have x along a and y in the plane of a and b, and a Born tensor is that of the atom at its site's listed position, with a row for each direction of the field. An element's sites are numbered in the structure's order.", "The listed frequencies are harmonic, at Γ and transverse, with each degenerate set given once. Stability away from Γ wasn't calculated.", "The values leave out spin–orbit coupling.", "The remaining notes are on the crystal's structure and ground state.", "The gap in r²SCAN+rVV10 is typically 20 to 30% too narrow, by our tests."], "caution": "Some of these results are doubtful; see the notes after them.", "values": {"static_permittivity": 22.7, "electronic_permittivity": 8.49, "ionic_permittivity": 14.2, "refractive_index": 2.91, "principal_refractive_indices": [2.818, 2.87, 3.048], "birefringence": 0.23, "reflectance_below_the_gap": 0.239, "electronic_polarisability_Å3_per_formula_unit": 20.4, "static_permittivity_tensor": [[16.3, 0, 0], [0, 31.0, 0], [0, 0, 20.7]], "electronic_permittivity_tensor": [[8.23, 0, 0], [0, 9.29, 0], [0, 0, 7.94]], "born_charges_e": [{"site": "Zr", "mean": 4.92, "tensor": [[4.78, 0, 1.21], [0, 6.79, 0], [1.36, 0, 3.2]]}, {"site": "Sn", "mean": 2.9, "tensor": [[2.55, 0, -0.39], [0, 2.96, 0], [-0.62, 0, 3.17]]}, {"site": "S1", "mean": -2.9, "tensor": [[-2.68, 0, -0.23], [0, -3.25, 0], [-0.64, 0, -2.77]]}, {"site": "S2", "mean": -2.66, "tensor": [[-2.41, 0, -0.48], [0, -3.86, 0], [0.42, 0, -1.7]]}, {"site": "S3", "mean": -2.26, "tensor": [[-2.23, 0, -0.82], [0, -2.64, 0], [-0.42, 0, -1.91]]}], "infrared_active_frequencies_cm-1": [35, 39, 58, 73, 75, 118, 119, 172, 187, 193, 224, 240, 241, 244, 268, 285, 289, 295, 306, 324, 325, 337], "permittivity_that_each_adds": [0.13, 0.12, 2.49, 0.22, 0.44, 0.16, 0.33, 6.68, 0.17, 0.5, 0.15, 0.37, 0.19, 1.53, 0.01, 0.01, 0.26, 0.05, 0.38, 0.0, 0.0, 0.0], "other_optical_frequencies_cm-1": [33, 43, 51, 51, 55, 64, 67, 71, 77, 83, 84, 86, 160, 162, 172, 195, 195, 202, 212, 224, 226, 227, 242, 250, 250, 256, 261, 264, 265, 289, 304, 311, 315, 330, 337], "highest_polar_longitudinal_frequency_cm-1": 339}, "measured": ["Measured: highest zone-centre phonon 331.5 cm⁻¹ (single crystal, 5 K, Raman)."], "structure": {"cell": {"a": 9.303, "b": 3.728, "c": 13.83}, "sites": [["Zr", "4c", 0.1622, 0.25, 0.0484], ["Sn", "4c", 0.0445, 0.25, 0.6715], ["S", "4c", 0.0113, 0.25, 0.8921], ["S", "4c", 0.1702, 0.25, 0.4928], ["S", "4c", 0.2719, 0.25, 0.2167]], "relaxed_in": "r²SCAN+rVV10", "starting_structure": "a measured one from the Crystallography Open Database"}, "ground_state": {"method": "r²SCAN+rVV10", "program": "dft", "energy_above_hull_meV_per_atom": 0, "magnetic_order": "none"}, "notes_on_the_results": {"notes": ["The least direct gap is only 1.13 eV in r²SCAN, whose gaps are usually too narrow, so the electronic permittivity and the figures that follow from it may be too large. In our tests r²SCAN's ε∞ was 7% above measurement in GaAs, but 29% in Cu₂O, whose band edge has d states.", "Of the 14.2 that the ions add to the mean permittivity, 6.68 comes from the vibration at 172 cm⁻¹ (kinetic energy 67% S and 28% Zr), 2.49 from that at 58 cm⁻¹ (48% Sn, 28% Zr and 23% S) and 1.53 from that at 244 cm⁻¹ (73% S and 17% Zr). The lowest vibration that adds 0.1 or more is at 35 cm⁻¹ (42% Sn, 31% Zr and 27% S), and adds 0.13. The polar vibrations' mean frequency, weighted by what each adds and taken over inverse squares, is 102 cm⁻¹.", "The lowest optical vibration's kinetic energy is 41% Sn, 31% Zr and 28% S, and the highest one's 68% S and 30% Zr.", "The structure's symmetry forbids piezoelectricity."]}, "run_times": {"this_property": ["r²SCAN+rVV10 finite-difference Γ-point phonons with their ground state (20 atoms, 60 k-points): 3.5 min on 16 vCPUs (Intel Xeon).", "r²SCAN DFPT permittivity and Born charges with their ground state (20 atoms, 60 k-points, further k-points of its own for the field's response): 95 s on 16 vCPUs (AMD EPYC).", "Together these used 81 vCPU-minutes."]}}